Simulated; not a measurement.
{"formula": "PdCuZn2", "space_group": "Pmmn", "property": "orbital make-up of the electronic states", "method": {"name": "r²SCAN, with Löwdin's projections of the states", "program": "our DFT code", "known_error": "In our tests on 61 crystals, our DFT code and VASP agreed within 0.05 eV on a centre and 1 point on a share nine times in ten, but another choice of orbitals often changes a share by 10 to 60% of itself, and typically moves a centre by 0.1 eV, or by 0.3 for an early metal's d and 0.7 for a metal's p."}, "notes": ["Our DFT code projects the states on free atoms' orbitals, made orthogonal by Löwdin's method, and our own script averages over energy, so counts and shares are approximate.", "A shell's centre is the mean energy of the middle 80% of its filled states, over all its element's atoms, and its marks are the means around their 10% and 90% points. Its count includes its share of the bonds, so a formally empty shell has one too.", "In our tests against measurement (in arXiv:1505.05245 and arXiv:2007.11150), r²SCAN put the d states of Zn and Cd 1.6 to 3.2 eV too high.", "Energies are from the Fermi level, and states are counted down to −12 eV, or −17 for Zn 3d. A shell may have gaps between its marks, so its centre is a mean and needn't be a level. Weight in a distant band can pull a mark far out, and the centre too.", "Densities of states are of both spins, and are converged to about 5%, except beside narrow peaks and in dips. Those at the Fermi level are averaged over about 0.1 eV, so beside a steep edge they take in its tail."], "caution": "Some of these results are doubtful; see the notes after them.", "values": {"filled_shells": {"Pd 4d": {"electrons_per_atom": 9.6, "centre_eV": -3.49, "lower_mark_eV": -5.7, "upper_mark_eV": -2.1}, "Cu 3d": {"electrons_per_atom": 9.8, "centre_eV": -3.16, "lower_mark_eV": -4.4, "upper_mark_eV": -2.3}, "Zn 3d": {"electrons_per_atom": 10.0, "centre_eV": -7.64, "lower_mark_eV": -8.1, "upper_mark_eV": -6.9}}, "states_at_the_fermi_level_per_eV_per_atom": 0.31, "mean_states_per_eV_per_atom_in_ranges_from_the_fermi_level": {"−1.5 to 0 eV": 0.3, "−0.3 to 0 eV": 0.32, "0 to 0.3 eV": 0.28, "0 to 1.5 eV": 0.27}, "shares_at_the_fermi_level_percent": {"Pd 4d": 16, "Cu 3d": 8, "Zn 3d": 1, "the rest": 75}, "states_at_the_fermi_level_per_eV_per_atom_of_its_element": {"Pd 4d": 0.2, "Cu 3d": 0.097, "Zn 3d": 0.007}}, "structure": {"origin_choice": 2, "cell": {"a": 4.32, "b": 5.464, "c": 4.5}, "sites": [["Pd", "2a", 0.25, 0.25, 0.1853], ["Cu", "2b", 0.25, 0.75, 0.1904], ["Zn", "4e", 0.25, 0.4994, 0.689]], "relaxed_in": "r²SCAN", "starting_structure": "a calculated one from the Alexandria database"}, "ground_state": {"method": "r²SCAN", "program": "our DFT code", "energy_above_hull_meV_per_atom": 21, "magnetic_order": "none"}, "notes_on_the_results": {"notes": ["Within 1.5 eV of the Fermi level the density of states, per eV and atom and averaged over about 0.1 eV, is highest (0.34) at the lower end of that range. Within 1.5 eV of the Fermi level it is lowest (0.26) at +1.10 eV.", "The rest of the states lies in shells that aren't named, such as most elements' outer s, or in no orbital, as between the atoms. At the Fermi level it is so large that the named shells are a poor description. Most metals' empty p shells aren't projected on, so their neighbours' counts and shares take in part of that weight.", "The remaining notes are on the crystal's structure and ground state.", "Another structure of this formula, one from Alexandria in space group P4/mmm, lies 6 meV per atom below the crystal."]}, "run_times": {"this_property": ["Our DFT code, r²SCAN single point with density of states (8 atoms, 448 k-points, 2,700-point k-mesh for the density of states): 53 s on 16 vCPUs (Intel Xeon)."]}}